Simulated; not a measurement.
{"material": "amorphous Ca₀.₆Al₀.₄O₁.₂ on GaN", "family": "amorphous insulators on GaN and silicon carbide", "design": {"channel": "GaN", "host": "Ca", "guest": "Al", "share": 0.4, "nitrogen": 0}, "what": "one cell of amorphous Ca₀.₆Al₀.₄O₁.₂", "formula": "Al22Ca33O66", "method": "Quenched from the melt with the learned potential PET-MAD, which also gave the vibrations, and relaxed with its cell in r²SCAN (our DFT code). The gap with vibrations is from one snapshot, so its difference from the gap at rest is noisy. A gap is at Γ. It passes over one filled level for every 20 anions, and up to as many empty ones that are spread over fewer than ten atoms. Our DFT code is version 0.2.0, and VASP is version 6.6.1, in our patched build r10. PET-MAD gives forces in two ways, as the gradient of its energy and by a quicker direct prediction, which needn't agree with it. This cell was quenched with the gradient, and the glasses in the method's own check against measurements with the direct forces. The optical permittivity is from r²SCAN in VASP.", "check_against_measurements": {"summary": "Barriers for holes were compared with 18 photoemission values from three groups, mostly of simple oxides on GaN. A change of insulator within one group's values was 0.63 eV off, against 1.03 eV for predicting no change, but among the metal oxides alone it was hardly better than predicting no change. Barriers for electrons failed the same check (1.6 eV off, no better than no change), and oxynitrides, the interface's own dipole and the other properties are unchecked.", "properties": {"barrier for holes": {"bar": "missed, with an error in a change of 0.63 eV, where 0.5 was allowed and predicting no change gives 1.03", "least_change_taken_as_resolved": "0.65 eV"}}, "failed": {"barrier for electrons": "an error in a change of 1.63 eV, against a bar of 0.50 and 1.60 for predicting no change"}}, "known_limit": "Against 12 measured cases on GaN and SiC, ten of this method's conduction edges were within about 0.8 eV, as often high as low. MgO's was about 3 eV too low, and that of an oxide of Al and Ti 1.5 eV too high. So a change in the barrier for electrons between insulators was no better than predicting none.", "caveats": ["By our own rule, a cell is partly crystallised if its cations' strongest Bragg peak is over half a perfect crystal's. Glassy ones have 0.15 to 0.4 of it, and some lie between.", "The hybrid's gaps of these glasses can miss those of real films by about 2 eV either way. Silica's is 9.9 eV against a measured 8.9 (Afanas'ev and Stesmans, 2000), and MgO's barriers on GaN are 2.3 eV for holes and 0.1 for electrons, against a measured 1.2 and 2.8 (Supardan and colleagues, 2019)."], "quench_ps": 13.8, "partly_crystallised": false, "density_g_cm3": 2.806, "optical_permittivity_zz": 2.867, "gap_ev": {"r2scan": 3.546, "hse06": 4.534, "dielectric_dependent_pbe0": 6.134, "dielectric_dependent_pbe0_with_vibrations": 6.091}, "cations": {"Al": {"anions_around": 4.0, "median_bond_angstrom": 1.764}, "Ca": {"anions_around": 5.515, "median_bond_angstrom": 2.385}}, "largest_force_left_ev_angstrom": 0.029, "structure_from_learned_potential": {"lattice_angstrom": [[12.104, 0.0, 0.0], [0.0, 12.104, 0.0], [0.0, 0.0, 12.104]], "sites_fractional": [["O", 0.7214, 0.6959, 0.2452], ["O", 0.3703, 0.7863, 0.9204], ["O", 0.3616, 0.3177, 0.2772], ["O", 0.6836, 0.0625, 0.1553], ["O", 0.0725, 0.3792, 0.0825], ["O", 0.9233, 0.491, 0.91], ["O", 0.7964, 0.8853, 0.051], ["Ca", 0.7776, 0.2124, 0.2443], ["Ca", 0.9293, 0.3785, 0.4307], ["Ca", 0.1152, 0.2005, 0.9853], ["O", 0.5627, 0.4265, 0.2862], ["O", 0.7992, 0.0881, 0.3717], ["O", 0.3592, 0.7954, 0.3071], ["O", 0.7758, 0.3055, 0.8967], ["Al", 0.2743, 0.6778, 0.3469], ["O", 0.8843, 0.8199, 0.4203], ["Ca", 0.6601, 0.1637, 0.4686], ["Al", 0.4616, 0.6855, 0.9684], ["Ca", 0.8941, 0.5995, 0.7099], ["Ca", 0.7907, 0.9259, 0.2632], ["O", 0.254, 0.3349, 0.96], ["Ca", 0.5508, 0.7553, 0.2952], ["Ca", 0.758, 0.5021, 0.2211], ["Al", 0.0043, 0.6016, 0.9541], ["Ca", 0.4389, 0.272, 0.6017], ["Ca", 0.5873, 0.28, 0.94], ["Al", 0.3177, 0.1062, 0.8182], ["Ca", 0.4038, 0.8921, 0.0997], ["O", 0.3681, 0.2373, 0.7868], ["Al", 0.2636, 0.3377, 0.8153], ["Al", 0.3809, 0.8215, 0.4518], ["Al", 0.0462, 0.054, 0.7692], ["Ca", 0.9783, 0.8639, 0.0407], ["O", 0.1702, 0.0898, 0.8395], ["Ca", 0.7782, 0.6453, 0.4272], ["Ca", 0.4938, 0.9237, 0.8442], ["Al", 0.033, 0.8035, 0.7732], ["O", 0.1867, 0.8726, 0.0713], ["O", 0.0527, 0.2504, 0.5394], ["O", 0.3233, 0.9375, 0.5075], ["Ca", 0.0829, 0.4999, 0.2483], ["O", 0.7554, 0.3579, 0.3683], ["Al", 0.9597, 0.3042, 0.128], ["O", 0.9335, 0.1922, 0.035], ["O", 0.1761, 0.7964, 0.7609], ["Al", 0.5037, 0.2986, 0.2439], ["Ca", 0.7882, 0.966, 0.7734], ["O", 0.8202, 0.9565, 0.5931], ["O", 0.7044, 0.5124, 0.0073], ["Ca", 0.1921, 0.6912, 0.0987], ["Al", 0.372, 0.0469, 0.5845], ["O", 0.3176, 0.4535, 0.7489], ["Al", 0.1381, 0.1305, 0.5356], ["Al", 0.1868, 0.4478, 0.0225], ["O", 0.3638, 0.411, 0.5072], ["O", 0.6274, 0.8935, 0.7254], ["O", 0.6033, 0.9368, 0.3324], ["O", 0.9776, 0.9088, 0.22], ["Ca", 0.3542, 0.1737, 0.0925], ["O", 0.9741, 0.703, 0.8539], ["O", 0.5085, 0.0887, 0.5574], ["Al", 0.4415, 0.5057, 0.8004], ["Ca", 0.1923, 0.3744, 0.5766], ["O", 0.1802, 0.1402, 0.1432], ["O", 0.0001, 0.6694, 0.0837], ["O", 0.9915, 0.7876, 0.6357], ["Ca", 0.9413, 0.0193, 0.4485], ["Ca", 0.2305, 0.912, 0.9016], ["Al", 0.6293, 0.4109, 0.417], ["Ca", 0.4274, 0.5048, 0.1486], ["O", 0.4585, 0.6147, 0.708], ["O", 0.3586, 0.0047, 0.7242], ["O", 0.3689, 0.0506, 0.9426], ["O", 0.7284, 0.5689, 0.7675], ["Ca", 0.6209, 0.7121, 0.6983], ["O", 0.4361, 0.0432, 0.19], ["O", 0.5633, 0.432, 0.828], ["Al", 0.3171, 0.4224, 0.3699], ["O", 0.1475, 0.6783, 0.2832], ["Ca", 0.6844, 0.7371, 0.0597], ["O", 0.1717, 0.4073, 0.3835], ["O", 0.5037, 0.3012, 0.098], ["Ca", 0.6192, 0.9244, 0.5372], ["O", 0.5903, 0.68, 0.9006], ["O", 0.512, 0.7734, 0.4899], ["O", 0.5761, 0.9055, 0.0115], ["Ca", 0.4441, 0.5855, 0.5239], ["O", 0.1358, 0.3243, 0.7538], ["Ca", 0.9664, 0.3053, 0.7057], ["O", 0.932, 0.1424, 0.8044], ["O", 0.8813, 0.4383, 0.6114], ["Al", 0.5664, 0.0511, 0.2478], ["O", 0.7337, 0.0812, 0.9239], ["Ca", 0.6984, 0.4391, 0.6438], ["O", 0.9727, 0.2795, 0.2675], ["O", 0.5781, 0.1894, 0.3039], ["O", 0.12, 0.0717, 0.4031], ["O", 0.1473, 0.565, 0.9395], ["O", 0.279, 0.1634, 0.5653], ["O", 0.8349, 0.3746, 0.1121], ["O", 0.4857, 0.6938, 0.1118], ["O", 0.9982, 0.9307, 0.8346], ["Al", 0.6469, 0.5472, 0.8804], ["Al", 0.8685, 0.8226, 0.564], ["Ca", 0.1711, 0.8527, 0.5816], ["Al", 0.8449, 0.1777, 0.9203], ["O", 0.2463, 0.5132, 0.1345], ["Al", 0.817, 0.423, 0.9757], ["O", 0.6005, 0.3242, 0.533], ["O", 0.402, 0.5575, 0.9335], ["Ca", 0.2679, 0.6458, 0.8107], ["O", 0.3593, 0.5598, 0.3345], ["O", 0.914, 0.547, 0.3305], ["Ca", 0.1491, 0.9752, 0.2289], ["Ca", 0.1522, 0.2311, 0.301], ["Al", 0.6942, 0.9868, 0.0325], ["O", 0.2815, 0.7156, 0.4907], ["O", 0.7803, 0.7156, 0.5994], ["Ca", 0.9676, 0.7289, 0.274], ["O", 0.0793, 0.0315, 0.6288], ["O", 0.632, 0.5395, 0.485]]}, "structure_after_r2scan": {"lattice_angstrom": [[12.214, 0.088, 0.049], [0.088, 12.098, -0.025], [0.049, -0.025, 11.902]], "sites_fractional": [["O", 0.7184, 0.7004, 0.2404], ["O", 0.3636, 0.781, 0.9229], ["O", 0.3704, 0.3209, 0.2663], ["O", 0.6978, 0.0529, 0.1586], ["O", 0.0701, 0.381, 0.0782], ["O", 0.9292, 0.4854, 0.8971], ["O", 0.7915, 0.8857, 0.9854], ["Ca", 0.7813, 0.2183, 0.2469], ["Ca", 0.928, 0.3862, 0.4327], ["Ca", 0.1163, 0.1935, 0.9987], ["O", 0.5654, 0.4307, 0.2881], ["O", 0.8075, 0.1044, 0.3843], ["O", 0.3606, 0.7957, 0.3088], ["O", 0.7829, 0.3132, 0.8882], ["Al", 0.2742, 0.6794, 0.3443], ["O", 0.878, 0.8195, 0.4148], ["Ca", 0.652, 0.1561, 0.4703], ["Al", 0.4568, 0.6816, 0.9705], ["Ca", 0.8876, 0.6123, 0.6995], ["Ca", 0.8016, 0.9411, 0.2879], ["O", 0.253, 0.3269, 0.9635], ["Ca", 0.5519, 0.7707, 0.2886], ["Ca", 0.756, 0.5091, 0.2202], ["Al", 0.0096, 0.5964, 0.944], ["Ca", 0.4381, 0.2731, 0.6063], ["Ca", 0.5904, 0.2695, 0.9298], ["Al", 0.3198, 0.1005, 0.8316], ["Ca", 0.3943, 0.9033, 0.0998], ["O", 0.3734, 0.2276, 0.7945], ["Al", 0.2665, 0.3287, 0.8164], ["Al", 0.3821, 0.8168, 0.4569], ["Al", 0.0493, 0.0587, 0.7765], ["Ca", 0.9702, 0.8529, 0.0216], ["O", 0.1725, 0.0916, 0.8473], ["Ca", 0.772, 0.6519, 0.425], ["Ca", 0.4911, 0.9128, 0.8509], ["Al", 0.0364, 0.8038, 0.7655], ["O", 0.1769, 0.8709, 0.0666], ["O", 0.0625, 0.2323, 0.5147], ["O", 0.3275, 0.9331, 0.5174], ["Ca", 0.0837, 0.5036, 0.2462], ["O", 0.7591, 0.3687, 0.3681], ["Al", 0.9567, 0.3115, 0.1264], ["O", 0.9293, 0.1952, 0.0385], ["O", 0.1768, 0.791, 0.7478], ["Al", 0.5132, 0.3033, 0.2394], ["Ca", 0.7819, 0.947, 0.7902], ["O", 0.8172, 0.9643, 0.6008], ["O", 0.7143, 0.5298, 0.0018], ["Ca", 0.1918, 0.6913, 0.0915], ["Al", 0.3759, 0.042, 0.5955], ["O", 0.3274, 0.4381, 0.7467], ["Al", 0.1502, 0.1153, 0.5355], ["Al", 0.1873, 0.4451, 0.0193], ["O", 0.3597, 0.4038, 0.5023], ["O", 0.623, 0.8859, 0.7309], ["O", 0.612, 0.9502, 0.3466], ["O", 0.9607, 0.9022, 0.1976], ["Ca", 0.3539, 0.1789, 0.1081], ["O", 0.9773, 0.7023, 0.8473], ["O", 0.5096, 0.0863, 0.5699], ["Al", 0.443, 0.4989, 0.8017], ["Ca", 0.1887, 0.3594, 0.5715], ["O", 0.1795, 0.1358, 0.1571], ["O", 0.002, 0.6597, 0.0773], ["O", 0.987, 0.791, 0.6291], ["Ca", 0.9384, 0.0692, 0.4955], ["Ca", 0.2256, 0.9064, 0.8942], ["Al", 0.6321, 0.4125, 0.4205], ["Ca", 0.4249, 0.5055, 0.1479], ["O", 0.4515, 0.6091, 0.7071], ["O", 0.3597, 0.9982, 0.7359], ["O", 0.3634, 0.0423, 0.9579], ["O", 0.7265, 0.5726, 0.7607], ["Ca", 0.6118, 0.7061, 0.6852], ["O", 0.4456, 0.0456, 0.1949], ["O", 0.5698, 0.4326, 0.8272], ["Al", 0.3141, 0.418, 0.3635], ["O", 0.1474, 0.685, 0.2813], ["Ca", 0.6826, 0.7416, 0.0503], ["O", 0.1706, 0.4023, 0.3771], ["O", 0.515, 0.2998, 0.0918], ["Ca", 0.6181, 0.9216, 0.5461], ["O", 0.5819, 0.6826, 0.8959], ["O", 0.514, 0.7689, 0.4899], ["O", 0.5748, 0.9088, 0.0224], ["Ca", 0.441, 0.5767, 0.5191], ["O", 0.1398, 0.3213, 0.7518], ["Ca", 0.9634, 0.3409, 0.7586], ["O", 0.937, 0.1492, 0.8091], ["O", 0.8891, 0.4388, 0.619], ["Al", 0.5755, 0.0533, 0.2473], ["O", 0.7236, 0.0971, 0.9239], ["Ca", 0.7042, 0.4298, 0.6498], ["O", 0.9677, 0.2842, 0.2672], ["O", 0.5882, 0.1937, 0.2993], ["O", 0.1193, 0.0405, 0.4115], ["O", 0.1502, 0.5579, 0.9278], ["O", 0.2836, 0.1577, 0.5683], ["O", 0.8345, 0.3838, 0.1083], ["O", 0.4845, 0.6919, 0.1138], ["O", 0.0088, 0.93, 0.836], ["Al", 0.6461, 0.5527, 0.8764], ["Al", 0.8658, 0.8327, 0.5592], ["Ca", 0.1624, 0.8542, 0.5631], ["Al", 0.8431, 0.1809, 0.921], ["O", 0.2433, 0.5132, 0.1319], ["Al", 0.8179, 0.4312, 0.9708], ["O", 0.6013, 0.3214, 0.5346], ["O", 0.4022, 0.5522, 0.936], ["Ca", 0.2735, 0.6443, 0.7976], ["O", 0.3535, 0.5569, 0.3319], ["O", 0.9131, 0.5525, 0.3307], ["Ca", 0.1278, 0.968, 0.2257], ["Ca", 0.1333, 0.2224, 0.3162], ["Al", 0.6945, 0.9886, 0.0264], ["O", 0.2822, 0.7128, 0.4915], ["O", 0.7745, 0.7296, 0.5965], ["Ca", 0.9628, 0.7289, 0.2668], ["O", 0.0843, 0.0311, 0.6364], ["O", 0.634, 0.5386, 0.4957]]}, "run_times": ["r²SCAN and HSE06 on the channel's crystal in our DFT code (4 atoms): 11 s on 16 vCPUs (Intel Xeon).", "melt and quench of the insulator on the channel with PET-MAD, 10 runs (298 atoms): 1,036 to 2,084 s each on 16 vCPUs (AMD EPYC, Intel Xeon).", "r²SCAN relaxation of the stack in our DFT code, 10 runs (388 atoms): 437 to 1,023 s each on 16 vCPUs (Intel Xeon).", "melt, quench and vibrations of the glass with PET-MAD, on its energy's gradient, 6 runs (121 atoms): 2,101 to 5,324 s each on 4 vCPUs (AMD EPYC, Intel Xeon).", "r²SCAN relaxation of the glass in our DFT code, 6 runs (121 atoms): 118 to 195 s each on 16 vCPUs (AMD EPYC, Intel Xeon).", "levels of the glass in our DFT code, once with HSE06 and twice with dielectric-dependent PBE0, 6 runs (121 atoms): 244 to 466 s each on 16 vCPUs (AMD EPYC, Intel Xeon)."]}